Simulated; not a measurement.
{"formula": "Li2MnSnO4", "space_group": "I-4m2", "property": "magnetic ordering temperature, exchange couplings and magnons", "method": {"name": "r²SCAN linear response, with a classical Monte Carlo", "program": "The DFT code and UppASD 6.0.2"}, "notes": ["The spins are turned slightly, with all the electrons free to relax, and the energy is mapped on E = −Σ J e·e over pairs of unit vectors, so a positive J favours parallel spins.", "The response leaves out the U with which the crystal was relaxed.", "The Curie–Weiss temperature is much rougher than an ordering temperature, and can have the wrong sign where couplings compete.", "A coupling's neighbours are the number of such pairs that an atom of its first site has, on average.", "With the same couplings, quantum spins S would have mean-field and Curie–Weiss temperatures (S + 1)/S times as large as these classical ones.", "The values leave out spin–orbit coupling.", "The remaining notes are on the crystal's structure and ground state.", "In our tests on oxides of divalent Mn or Ni, the gap in r²SCAN with a U was mostly too narrow, by up to 1.8 eV.", "r²SCAN+U can choose the wrong magnetic order, or give one to a crystal that really has none."], "caution": "Some of these results are doubtful; see the notes after them.", "values": {"neel_temperature_K": 93, "mean_field_temperature_K": 220, "curie_weiss_temperature_K": -216, "model_keeps_the_order": true, "magnon_bandwidth_meV": 23, "fastest_magnon_speed_km_per_s": 10, "mean_spins_with_what_they_induce_μB": {"Mn": 4.94}, "chief_couplings": [{"pair": "Mn–Mn", "distance_Å": 4.2, "neighbours": 4, "spins": "opposed", "J_meV": -14.1}, {"pair": "Mn–Mn", "distance_Å": 5.58, "neighbours": 8, "spins": "half opposed", "J_meV": 0.06}, {"pair": "Mn–Mn", "distance_Å": 5.94, "neighbours": 4, "spins": "parallel", "J_meV": 0.1}]}, "structure": {"cell": {"a": 4.199, "c": 9.438}, "sites": [["Li", "2a", 0, 0, 0], ["Li", "2c", 0, 0.5, 0.25], ["Mn", "2b", 0, 0, 0.5], ["Sn", "2d", 0, 0.5, 0.75], ["O", "4e", 0, 0, 0.2549], ["O", "4f", 0, 0.5, 0.5357]], "relaxed_in": "r²SCAN+U (U = 1.7 eV on Mn)", "starting_structure": "a calculated one from the Materials Project"}, "ground_state": {"method": "r²SCAN+U", "program": "dft", "energy_above_hull_meV_per_atom": 25, "magnetic_order": "antiferromagnetic"}, "notes_on_the_results": {"notes": ["In this calculation it is an insulator.", "All of one atom's couplings add up to: Mn +56.7 meV. In such a sum each counts as positive where it favours this order. The model fades them out between 7 and 14 Å, and each sum is of the faded ones, though the chief couplings are given whole. In the model, parallel spins lie 56 meV per spin above this order, with the structure held.", "This order isn't quite stable in the model, but cooling it in UppASD finds nothing that is lower by a thousandth of its energy.", "In one direction its order has next to no stiffness, since its layers or chains are hardly coupled or since couplings cancel, and a lone layer or chain of such spins never quite orders. So the Monte Carlo's figure is only an estimate: the temperature at which the order spreads across the finite sample that was simulated, or across one of its layers. Whether and where the real crystal orders would depend on its anisotropy and on quantum fluctuations, which are left out.", "The magnons are from linear spin-wave theory without anisotropy. The long waves' speed in the slowest direction couldn't be settled.", "The response is on a k-mesh of 180 points, with a smearing of 0.05 eV.", "For Cr, Mn, Fe and Ni, r²SCAN's couplings are usually too strong (judging by Alaei et al., arXiv:2504.15764). Classical spins order too low, which partly hides that in the temperature.", "The remaining notes are on the crystal's structure and ground state.", "Learned potentials relaxed some other structures of this formula and put them higher, and DFT didn't calculate them, so one may still be lower."]}, "run_times": {"this_property": ["r²SCAN single point (16 atoms, 90 k-points, spin-polarised, light settings): 31 s on 4 vCPUs (Intel Xeon).", "r²SCAN single point with exchange couplings (16 atoms, 180 k-points, spin-polarised): 1.7 min on 16 vCPUs (Intel Xeon).", "UppASD, classical Heisenberg Monte Carlo temperature scan with the model's ground state and spin waves (2 spins and 142 couplings per cell, supercells of some thousands of spins): 2.6 min on 2 vCPUs (AMD EPYC).", "Together these used 34 vCPU-minutes."]}}